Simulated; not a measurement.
{"formula": "CrBr3", "space_group": "R-3", "property": "the optical frequencies, with the atoms that move in each", "method": {"name": "lattice dynamics at Γ, starting from the crystal as relaxed in vdW-DF3-opt2", "program": "VASP 6.6.1", "run_in": "vdW-DF3-opt2", "as_run": ["VASP calculated the vibrations at Γ from displacements in vdW-DF3-opt2, for the relaxed crystal, in its magnetic order."], "in_general": "The harmonic frequencies at the zone centre of the primitive cell are calculated in the ground state's own method and magnetic order, for a metal or an insulator. They leave out the longitudinal shift, anharmonicity and the rest of the zone, so they can't show that a crystal is stable. Against 15 or more crystals' measurements, r²SCAN's and HSE06's highest frequency was typically 2 or 3% off, more if soft. Our DFT code gives the force constants, or VASP the forces on displaced atoms, from which our own scripts take them. The scripts impose the crystal's symmetry and the acoustic sum rule, and find the modes.", "caveats": ["It is sometimes given in P3, a subgroup of this structure's R-3."]}, "notes": ["VASP calculated the vibrations at Γ from displacements in vdW-DF3-opt2, for the relaxed crystal, in its magnetic order."], "values": {"lowest_optical_vibration_at_Γ_in_cm⁻¹": 72, "highest_vibration_at_Γ_without_the_longitudinal_shift_in_cm⁻¹": 293}, "structure": {"cell": {"a": 6.308, "c": 18.094}, "sites": [["Cr", "6c", 0, 0, 0.1663], ["Br", "18f", -0.0174, 0.317, 0.0876]], "relaxed_in": "vdW-DF3-opt2", "starting_structure": "a measured one from the Crystallography Open Database"}, "notes_on_the_results": {"notes": ["Optical vibrations at Γ in cm⁻¹, each with the element that has the largest share of its kinetic energy: 72 (×2, 100% Br), 83 (97% Br), 104 (100% Br), 110 (×2, 96% Br), 115 (75% Br), 137 (×2, 86% Br), 144 (×2, 98% Br), 153 (×2, 100% Br), 174 (100% Br), 177 (100% Br), 230 (75% Cr), 247 (×2, 78% Cr), 269 (×2, 84% Cr), 293 (79% Cr). In a polar crystal these are the transverse frequencies.", "Each element's frequency in cm⁻¹, if one of its atoms moved in every primitive cell, all in step, with the other atoms held, as a root mean square over sites and directions: Cr 236 and Br 134. The root mean square of all the frequencies at Γ, with the three acoustic ones as zero, is 166 cm⁻¹."]}, "run_times": {"this_calculation": ["VASP, vdW-DF3-opt2 forces in one displaced cell for Γ phonons, 8 runs (8 atoms, 100 k-points, spin-polarised): 3.2 to 9.2 min each on 16 vCPUs, summing to 37 min."]}}